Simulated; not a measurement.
{"formula": "C14H14Fe2O8Se", "space_group": "P-1", "property": "relaxed structure and formation energy", "method": {"name": "r²SCAN+rVV10", "program": "dft", "known_error": "On molecular and organic crystals with hydrogen in our tests, none with a Hubbard U, it put 14 formation energies 0.1 eV per atom below their measured enthalpies, and made volumes 5% too small, on average. Its competing phases and elements may have used any of our builds. Put on one zero, their energies agreed within 0.13 meV per atom in nine of ten, but about one magnetic run in fifty ended in another state."}, "notes": ["The hull is built from a list of measured and predicted phases of these elements, in the same method. Most of those were relaxed by a learned potential and then loosely by DFT, which in a few left the potential's cell as it was.", "In our tests the cohesive energies of 22 transition metals missed by 0.4 eV per atom on average, and a compound carries its elements' errors in proportion.", "The formation energy leaves out zero-point energy, which matters with so much hydrogen.", "The cohesive energy is relative to free atoms, and not to free molecules.", "An organic compound can lie far above the hull and still keep, since its bonds change only over high barriers.", "The groups are judged by their atoms' distances, and leave out bonds to metals.", "A label such as Fe1 counts that element's sites, in the structure's order.", "Our list of phases has no other structure of this formula, so none was compared.", "In a crystal of molecules, the gap in r²SCAN+rVV10 was typically 35 to 45% narrower than by G₀W₀ in our tests."], "values": {"formation_energy_eV_per_atom": -0.396, "energy_above_hull_meV_per_atom": 278, "cohesive_energy_eV_per_atom": 4.91, "band_gap_eV": 2.51, "gap_is_direct": false, "least_direct_gap_eV": 2.53, "density_g_per_cm3": 2.01, "volume_Å3_per_atom": 10.59, "magnetic_order": "none", "covalent_groups_of_non_metals_per_formula_unit": {"C8H14O2Se": 1, "CO": 6}, "dimensions_of_bonding": 0, "is_polar": false, "nearest_neighbours_Å": {"H–C": 1.09, "C–O": 1.14, "C–C": 1.51, "Fe–C": 1.74, "C–Se": 1.97}, "neighbours": {"Fe1": "4 C (3 at 1.74 to 1.79 and 1 at 2.05 Å), 1 Se at 2.34 Å and 1 Fe at 2.56 Å", "Fe2": "3 C (1 at 1.74 and 2 at 1.78 Å), 1 O at 2.05 Å, 1 Se at 2.40 Å and 1 Fe at 2.56 Å", "H1, H2, H3, H4, H5, H6, H7, H8, H9, H10, H11, H12, H13 and H14": "1 C at 1.09 to 1.10 Å", "C1, C3, C9, C10, C11 and C14": "1 O at 1.14 to 1.16 Å and 1 Fe at 1.74 to 1.79 Å (O–C–Fe 174 to 179°)", "C2": "1 H at 1.10 Å, 1 O at 1.46 Å, 1 C at 1.53 Å (O–C–C 107°) and 1 Fe at 2.05 Å", "C4": "2 O at 1.40 and 1.47 Å and 2 C at 1.51 and 1.52 Å", "C5": "2 H at 1.09 and 1.10 Å (108° apart), 1 O at 1.43 Å and 1 C at 1.54 Å (O–C–C 112°)", "C6, C12 and C13": "3 H at 1.09 Å and 1 C at 1.51 to 1.52 Å", "C7": "4 C (1 at 1.52, 2 at 1.53 and 1 at 1.54 Å)", "C8": "2 H at 1.09 Å (108° apart), 1 C at 1.53 Å and 1 Se at 1.97 Å (C–C–Se 110°)", "O1": "2 C at 1.40 and 1.43 Å (114° apart)", "O2, O4, O5, O6, O7 and O8": "1 C at 1.14 to 1.16 Å", "O3": "2 C at 1.46 and 1.47 Å (116° apart) and 1 Fe at 2.05 Å", "Se": "1 C at 1.97 Å and 2 Fe at 2.34 and 2.40 Å"}, "lowest_mixture_of_other_formulas": [{"formula": "H2O", "space_group": "R-3", "share_of_atoms": 0.492, "formation_energy_eV_per_atom": -1.067, "structure_is_from": "the Materials Project"}, {"formula": "C", "share_of_atoms": 0.351}, {"formula": "Fe3O4", "space_group": "Fd-3m", "share_of_atoms": 0.072, "formation_energy_eV_per_atom": -1.677, "structure_is_from": "the Materials Project"}, {"formula": "Fe4Se5", "space_group": "P4/n", "share_of_atoms": 0.046, "formation_energy_eV_per_atom": -0.396, "structure_is_from": "our own calculations"}, {"formula": "CH4", "space_group": "I-43m", "share_of_atoms": 0.038, "formation_energy_eV_per_atom": -0.258, "structure_is_from": "the Materials Project"}], "energy_above_that_mixture_meV_per_atom": 278}, "structure": {"cell": {"a": 8.291, "b": 8.322, "c": 13.994, "alpha": 93.86, "beta": 104.89, "gamma": 115.32}, "sites": [["Fe", "2i", 0.0207, 0.3423, 0.2574], ["Fe", "2i", 0.2184, 0.581, 0.8583], ["H", "2i", 0.0394, 0.558, 0.4141], ["H", "2i", 0.0699, 0.3031, 0.5201], ["H", "2i", 0.1335, 0.8419, 0.2], ["H", "2i", 0.183, 0.9, 0.466], ["H", "2i", 0.2102, 0.1915, 0.5445], ["H", "2i", 0.2808, 0.0367, 0.3838], ["H", "2i", 0.3133, 0.4297, 0.5855], ["H", "2i", 0.2951, 0.2358, 0.8196], ["H", "2i", 0.3576, 0.8498, 0.2323], ["H", "2i", 0.354, 0.1702, 0.7164], ["H", "2i", 0.3808, 0.7365, 0.4824], ["H", "2i", 0.4364, 0.682, 0.3752], ["H", "2i", 0.4494, 0.4039, 0.7683], ["H", "2i", 0.5028, 0.9098, 0.423], ["C", "2i", 0.0123, 0.8485, 0.8271], ["C", "2i", 0.0425, 0.5707, 0.3371], ["C", "2i", 0.1461, 0.7766, 0.686], ["C", "2i", 0.1574, 0.2725, 0.6766], ["C", "2i", 0.1743, 0.9044, 0.3868], ["C", "2i", 0.1884, 0.3018, 0.5753], ["C", "2i", 0.2077, 0.7526, 0.3412], ["C", "2i", 0.2145, 0.775, 0.2347], ["C", "2i", 0.2251, 0.3547, 0.3402], ["C", "2i", 0.2695, 0.4427, 0.9399], ["C", "2i", 0.2817, 0.7551, 0.9577], ["C", "2i", 0.3253, 0.2722, 0.7507], ["C", "2i", 0.3923, 0.7705, 0.4096], ["C", "2i", 0.4308, 0.7091, 0.8315], ["O", "2i", 0.0015, 0.1072, 0.6693], ["O", "2i", 0.0308, 0.9706, 0.8801], ["O", "2i", 0.1296, 0.4226, 0.718], ["O", "2i", 0.2534, 0.8461, 0.6443], ["O", "2i", 0.302, 0.3624, 0.9988], ["O", "2i", 0.3273, 0.8704, 0.0243], ["O", "2i", 0.3553, 0.3514, 0.393], ["O", "2i", 0.4344, 0.2131, 0.1884], ["Se", "2i", 0.1032, 0.5356, 0.1455]], "relaxed_in": "r²SCAN+rVV10", "before_relaxation": {"source": "a measured one from the Crystallography Open Database", "space_group": "P-1", "cell": {"a": 8.434, "b": 8.469, "c": 14.238, "alpha": 93.76, "beta": 105.08, "gamma": 115.5}, "sites": [["Fe", "2i", 0.0212, 0.3446, 0.2569], ["Fe", "2i", 0.2141, 0.5799, 0.858], ["H", "2i", 0.038, 0.557, 0.404], ["H", "2i", 0.083, 0.308, 0.53], ["H", "2i", 0.137, 0.823, 0.203], ["H", "2i", 0.182, 0.895, 0.4515], ["H", "2i", 0.2, 0.213, 0.551], ["H", "2i", 0.259, 0.011, 0.3802], ["H", "2i", 0.29, 0.419, 0.587], ["H", "2i", 0.291, 0.241, 0.81], ["H", "2i", 0.337, 0.832, 0.2326], ["H", "2i", 0.346, 0.192, 0.722], ["H", "2i", 0.378, 0.74, 0.472], ["H", "2i", 0.424, 0.689, 0.376], ["H", "2i", 0.429, 0.395, 0.766], ["H", "2i", 0.486, 0.887, 0.417], ["C", "2i", 0.0124, 0.8473, 0.8272], ["C", "2i", 0.0428, 0.5689, 0.3352], ["C", "2i", 0.1455, 0.778, 0.6867], ["C", "2i", 0.1556, 0.2789, 0.6779], ["C", "2i", 0.1727, 0.8986, 0.3842], ["C", "2i", 0.1862, 0.3083, 0.5784], ["C", "2i", 0.2051, 0.7491, 0.3394], ["C", "2i", 0.2121, 0.7711, 0.2345], ["C", "2i", 0.2255, 0.3543, 0.341], ["C", "2i", 0.2671, 0.4413, 0.9412], ["C", "2i", 0.2778, 0.7522, 0.9579], ["C", "2i", 0.3219, 0.2786, 0.751], ["C", "2i", 0.3884, 0.7685, 0.4073], ["C", "2i", 0.4297, 0.7124, 0.8333], ["O", "2i", 0.0026, 0.1146, 0.6708], ["O", "2i", 0.0295, 0.9664, 0.8785], ["O", "2i", 0.1285, 0.4252, 0.7194], ["O", "2i", 0.2503, 0.8499, 0.647], ["O", "2i", 0.2972, 0.3624, 0.999], ["O", "2i", 0.3235, 0.8653, 0.0233], ["O", "2i", 0.3523, 0.3501, 0.3926], ["O", "2i", 0.4378, 0.2075, 0.184], ["Se", "2i", 0.1025, 0.5346, 0.1472]]}}, "measured": ["Measured at 133 K: a = 8.434 Å, b = 8.469 Å, c = 14.238 Å, α = 93.76°, β = 105.08° and γ = 115.50° (Trautwein et al., New Journal of Chemistry, 2019; COD 7058568). The relaxed volume is 4.8% smaller. In the measured cell, the relaxed fractional coordinates put every atom but H within 0.10 Å of its measured place, and every H within 0.26 Å. A measured place of H is often rough, above all where it was found with X-rays, which hardly see H and put it too near the atom that it is bonded to."], "notes_on_the_results": {"notes": ["DFT reaches this structure both by itself and after a learned potential has taken the relaxation's first steps. No distortion of lower symmetry was looked for, except any that an order of spins or orbitals brings, so the crystal may be unstable against one.", "The strongest bonds, judged by their lengths, form separate Fe₂H₁₄C₁₄O₈Se groups, and the shortest contact between those is H–H at 2.39 Å. Between atoms other than H it is O–O at 3.04 Å.", "The formation energy is relative to ferromagnetic bcc Fe, H₂ molecules, graphite, O₂ molecules and trigonal Se.", "No moments survive from a start with parallel spins.", "The band gap is indirect, from a point near k = (−0.2, 0.5, 0.25) to the zone-boundary point k = (0, 0, 0.5). The least direct gap lies at the zone-boundary point k = (0, 0, 0.5). Here k is in the reciprocal axes of the conventional cell."]}, "run_times": {"relaxation_and_ground_state": ["The learned potential PET-OMat, first guess at the structure, which DFT may not use (78 atoms): 27 s on 4 vCPUs (Intel Xeon).", "r²SCAN+rVV10 single point, 2 runs (78 atoms, spin-polarised): 24 s (12 k-points) and 53 s (18 k-points) on 16 vCPUs (Intel Xeon).", "r²SCAN+rVV10 relaxation, 4 runs (78 atoms): from 16 s (18 k-points, 2 steps) to 90 s (12 k-points, 13 steps) on 16 vCPUs, summing to 2.9 min.", "r²SCAN+rVV10 single point with band energies, 2 runs (78 atoms, 18 k-points): 46 s (bands at 38 k-points) and 75 s (bands at 95 k-points) on 16 vCPUs (Intel Xeon).", "Together these used 1.7 vCPU-hours."]}}